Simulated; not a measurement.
{"step": "Zn(C2H5)* + RuF5* → Zn(C2H5)F* + RuF4*", "face": "Ru(0001)", "about": "Part of a network of reactions for the thermal atomic layer deposition of Ru on itself. The slab was cut from the crystal at rev-vdW-DF2's lattice (a = 2.711, c = 4.276 Å), and is 6.4 Å thick, with its lowest 50% of atoms held. In rev-vdW-DF2's tests of this slab with Cl, CO and an adatom, a finer k-mesh than the energies' moved an energy of adsorption by up to 0.01 eV (0.5%), a wider cell (where the site was the same) by 0.01 eV (0.6%), and more held layers by 0.07 eV (3.3%), where the percentages are of those energies' mean size.", "method": "Plane-wave PAW DFT in our DFT code. rev-vdW-DF2 made the structures and vibrations, from starts that learned potentials proposed, and r²SCAN+rVV10, optB88-vdW and RPBE are single points on those structures. optB88-vdW is close kin to rev-vdW-DF2, so their agreement shows little, and RPBE has no dispersion, so it binds large fragments too weakly. A star marks what is adsorbed. Each fragment is alone in its cell on a clean face, where a film that grows is crowded and rough. Energies are electronic, with no zero-point energy unless they say so. The slab is Ru64, with its lowest 32 atoms held, in a cell of 1.02 nm² by 25 Å, with a dipole correction. Its k-mesh is 2×2 shifted for structures and 3×3 shifted for energies, which are extrapolated from a Gaussian smearing of 0.2 eV. Each energy had a search for lower electronic states. rev-vdW-DF2's also tested for a magnet, and the other methods have spin only where it found one. Wavenumbers are with the slab held still, so by the reduced mass the stretch of a bond to one of its atoms is too low, by up to about half where that atom is much the lighter. Reactants and products are each at their lowest found, and apart, from runs that aren't among those timed here. For a metal complex that any cycle doses, a whole silane, H2, O2, O3 and N2O, that is only among the forms in which it lands from the gas. Atoms count as bonded within 1.22 times the sum of their covalent radii plus 0.1 Å, and hollows of different stacking aren't told apart.", "search": "The learned potential PET-MAD began 18 scans and 40 guesses with the bonds half made, and refined the lowest, which it also tried at 24 other places. Another learned potential climbed from 32 copies of the lowest tops. DFT tried 4 of the lowest paths, and a lower one may exist. Moves between sites and conformers are taken to be faster than the step. One calculator jumped between all these structures, which is the likely cause of any warning on its trajectory's energy.", "known_errors": ["Against 15 barriers of small molecules on Ru, Rh, Ir and NiAl, derived from measurements (three are those of functionals that match molecular beams, one of them RPBE), the mean absolute error was 0.41 eV (46% of the mean size) in rev-vdW-DF2, 0.50 (55%) in r²SCAN+rVV10, 0.35 (39%) in optB88-vdW and 0.16 (18%) in RPBE. On average rev-vdW-DF2 put the 7 from the gas 0.56 eV (77%) too low, the 5 splittings on the surface 0.29 eV (31%) too low and the 3 recombinations 0.28 eV (22%) too high. In rev-vdW-DF2, 29 differences between them of over 0.2 eV (0.87 on average) were 58% off, and 86% had the right sign. So rev-vdW-DF2 missed our pass mark (0.2 eV and 25%, with differences under 50% off and 85% right in sign). RPBE met it. Trends between faces are barely tested. No measured case had a halogen, a precursor or a large ligand, or was on Mo or a silicide.", "In all 26 whole reactions that were checked against tabulated enthalpies (of metal halides, carbonyls and RuO₄), all four methods put the way from the gaseous precursor to the film too far uphill, by a mean 1.6 to 1.9 eV a molecule (47% to 57% of the mean size). Their spread doesn't show this error, and how it's shared among the steps is unknown.", "A random 162 steps were searched again on PET-MAD alone, about three times as hard and from another seed. In rev-vdW-DF2 its top was over 0.1 eV lower (about 14% of a typical barrier) in 24, and that much higher in 11. Only 10 of the lower ones were converged saddles that lead to the products, and those were at most 0.5 eV lower.", "As a test of the program alone, VASP made r²SCAN+rVV10 single points on the same structures for 1099 steps of smaller fragments without spin. Its barriers differed from our DFT code's by a mean 0.004 eV (0.6% of their mean size), and by at most 0.03."], "outcome": "The top is a saddle that was converged on DFT's forces, with a negative curvature along its mode. DFT relaxations from its two sides gave the structures before and after it. Those could stop at 0.05 eV/Å, so either may be a shelf and no true minimum.", "top_above_the_reactants_eV": {"rev-vdW-DF2": 0.08, "r²SCAN+rVV10": 0.06, "optB88-vdW": 0.04, "RPBE": 0.35, "range": "0.31 eV, 234% of their mean size (0.04 eV without RPBE)"}, "reaction_energy_eV": {"rev-vdW-DF2": -0.3, "r²SCAN+rVV10": -0.39, "optB88-vdW": -0.39, "RPBE": -0.04, "range": "0.35 eV, 125% of their mean size (0.09 eV without RPBE)", "signs": "agree"}, "rates": {"about": "By transition-state theory, at kT/h over the highest in free energy of the top and the two sides, with no tunnelling, diffusion or count of equivalent paths. Where two fragments meet, a constant is per site, and is to be multiplied by both coverages. The adsorbate's atoms vibrate harmonically on a rigid slab, with imaginary modes and those under 50 cm⁻¹ raised to that, which understates the entropy of what is loosely bound.", "°C": [200, 300, 400], "forward": {"rev-vdW-DF2_zero_point_change_to_the_top_eV": -0.06, "rev-vdW-DF2_prefactor_over_the_top_at_300_°C_per_s": "1.9e+12", "log10_rate_constant_per_s": {"rev-vdW-DF2": [12.0, 12.1, 12.2], "r²SCAN+rVV10": [12.3, 12.3, 12.3], "optB88-vdW": [12.4, 12.4, 12.4], "RPBE": [9.1, 9.7, 10.1], "range": [3.3, 2.7, 2.3], "range_without_RPBE": [0.4, 0.3, 0.2]}}, "backward": {"rev-vdW-DF2_zero_point_change_to_the_top_eV": 0.0, "rev-vdW-DF2_prefactor_over_the_top_at_300_°C_per_s": "1.4e+12", "log10_rate_constant_per_s": {"rev-vdW-DF2": [8.1, 8.8, 9.3], "r²SCAN+rVV10": [7.4, 8.2, 8.8], "optB88-vdW": [7.6, 8.4, 8.9], "RPBE": [8.0, 8.7, 9.2], "range": [0.7, 0.6, 0.5], "range_without_RPBE": [0.7, 0.6, 0.5]}}}, "in_rev-vdW-DF2": {"apart": {"Zn(C2H5)*": "Zn to 3 Ru", "RuF5*": "Ru to 3 Ru; F to 1 Ru (×4)", "RuF4*": "Ru to 1 Ru; F to 1 Ru (×4)", "Zn(C2H5)F*": "Zn to 3 Ru; F to 1 Ru"}, "along_the_path": {"before": {"eV_against_the_top_on_the_structures_mesh": -0.08, "parting_Ru9–F10_Å": 2.14, "forming_Zn1–F10_Å": 2.58, "bonded": "Zn to 3 Ru; Ru to 3 Ru; F to 1 Ru (×4)"}, "top": {"eV_against_the_top_on_the_structures_mesh": 0.0, "parting_Ru9–F10_Å": 2.52, "forming_Zn1–F10_Å": 2.1, "bonded": "Zn to 3 Ru; Ru to 3 Ru; F to 1 Ru (×4)"}, "after": {"eV_against_the_top_on_the_structures_mesh": -0.79, "parting_Ru9–F10_Å": 3.35, "forming_Zn1–F10_Å": 1.96, "bonded": "Zn to 3 Ru; Ru to 3 Ru; F to 1 Ru (×3); F to 2 Ru"}}, "at_the_top": {"bonds_to_the_slab_Å": {"Zn1–Ru(s)": [2.71, 2.73, 2.74], "Ru9–Ru(s)": [2.43, 2.69, 2.75], "F10–Ru(s)": [2.16], "F11–Ru(s)": [2.16], "F12–Ru(s)": [2.11], "F14–Ru(s)": [2.11]}, "own_bonds_Å": {"Zn1–C2": 1.99, "C2–C5": 1.51, "Zn1–F10": 2.1, "Ru9–F11": 2.12, "Ru9–F12": 2.01, "Ru9–F13": 1.89, "Ru9–F14": 2.0}, "bader_charge_e": -1.21, "bader_charges_e": {"Zn1": 0.66, "C2": -0.24, "C5": 0.02, "Ru9": 1.3, "F10": -0.68, "F11": -0.63, "F12": -0.58, "F13": -0.54, "F14": -0.57}, "work_function_eV": {"clean": 5.3, "with_it": 5.8}, "d_band_centre_of_the_bonded_atoms_when_clean_eV": -1.46, "largest_move_of_a_slab_atom_Å": 0.1, "wavenumbers_cm-1": "112i 40 51 62 70 74 92 95 105 121 144 148 160 185 194 207 226 247 296 305 317 324 351 417 457 476 588 599 879 915 994 1065 1190 1324 1389 1393 1421 2653 2934 2956 3008 3027", "structure_Å": "Zn1 0.00 0.00 2.23; C2 1.05 0.74 3.74; H3 0.45 1.60 4.08; H4 1.03 -0.04 4.52; C5 2.46 1.12 3.33; H6 2.47 1.72 2.38; H7 3.11 0.25 3.18; H8 2.93 1.79 4.07; Ru9 -4.15 -2.00 2.04; F10 -1.96 -0.76 2.12; F11 -5.96 -0.89 2.04; F12 -2.63 -3.30 2.17; F13 -4.05 -1.56 3.88; F14 -5.52 -3.46 2.14; Ru(s) 1.37 -0.84 0.00; Ru(s) -0.01 1.57 -0.01; Ru(s) -1.37 -0.80 0.03; Ru(s) -5.49 -3.22 0.04; Ru(s) -4.06 -0.71 -0.02; Ru(s) -2.67 -3.20 0.07; Ru(s) -6.76 -0.81 0.04"}}, "notes": ["Past the top further bonds part, to give Zn(C2H5)F* + RuF3* + F*, so the path doesn't end at the equation's products, and any backward rate follows only from detailed balance."], "run_times": ["a search for a fragment's poses with the learned potential PET-MAD (72 atoms): 352 s on 16 vCPUs (AMD EPYC).", "a search for a step's saddles with the learned potential PET-MAD (78 atoms): 2,827 s on 16 vCPUs (Intel Xeon).", "rev-vdW-DF2 search for a saddle and its ends in our DFT code, with the learned potential PET-MAD choosing the steps, 2 runs (78 atoms): 1,605 to 2,629 s each on 16 vCPUs (Intel Xeon).", "rev-vdW-DF2 relaxation of a slab in our DFT code (64 atoms): 29 s on 16 vCPUs (AMD EPYC).", "rev-vdW-DF2 single point on a slab in our DFT code, with a search for lower electronic states, 3 runs (64 to 78 atoms): 18 to 399 s each on 16 vCPUs (AMD EPYC).", "r²SCAN+rVV10 single point on a slab in our DFT code, with a search for lower electronic states, 2 runs (64 to 78 atoms): 115 to 478 s each on 16 vCPUs (AMD EPYC, Intel Xeon).", "optB88-vdW single point on a slab in our DFT code, with a search for lower electronic states, 2 runs (64 to 78 atoms): 35 to 126 s each on 16 vCPUs (AMD EPYC, Intel Xeon).", "RPBE single point on a slab in our DFT code, with a search for lower electronic states, 2 runs (64 to 78 atoms): 31 to 59 s each on 16 vCPUs (AMD EPYC).", "searches for saddles and their ends with a learned potential, and not DFT (78 atoms): 24 s on one shared H100.", "rev-vdW-DF2 force constants of an adsorbate by finite differences in our DFT code, 3 runs (78 atoms): 527 to 685 s each on 16 vCPUs (AMD EPYC, Intel Xeon)."]}